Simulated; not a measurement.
{"formula": "Ca2MgPuO6", "space_group": "P2_1/c", "property": "magnetic ground state among collinear orders", "method": {"name": "r²SCAN+U (U = 1 eV on Pu)", "program": "dft", "known_error": "Our tests don't give its error for the magnetic order of a compound of Np or Pu, and it can choose the wrong order, or give one to a crystal that really has none."}, "notes": ["The moments are spins alone, and a site's is that within a sphere whose radius is about 0.4 of its atom's shortest bond.", "A label such as O1 counts that element's sites, in the structure's order.", "The values with spin–orbit coupling rest on a further run, with no atom moved and the spins started along c. All the others leave it out. A small change in an actinide's spin doesn't show that the coupling matters little.", "The moments on plutonium are the spins alone, without the orbital moment, which opposes the spin and is usually as large or larger. The real moments on plutonium, and their order, may be quite different, or they may vanish."], "caution": "Some of these results are doubtful; see the notes after them.", "structure": {"cell": {"a": 5.555, "b": 5.716, "c": 9.668, "beta": 124.76}, "sites": [["Ca", "4e", 0.2327, 0.0546, 0.7473], ["Mg", "2a", 0, 0, 0], ["Pu", "2d", 0.5, 0, 0.5], ["O", "4e", 0.1479, 0.1964, 0.4479], ["O", "4e", 0.2432, 0.7052, 0.4413], ["O", "4e", 0.3605, 0.0413, 0.2529]], "relaxed_in": "r²SCAN+U (U = 1 eV on Pu)", "starting_structure": "a calculated one from the Alexandria database"}, "values": {"magnetic_order": "ferromagnetic", "kind_of_order_is_decided_in_this_method": true, "net_moment_μB_per_formula_unit": 2.0, "magnetisation_T": 0.18, "site_moments_μB": {"Pu": 2.1, "O1": -0.08, "O2": -0.08, "O3": -0.08}, "with_spin_orbit": {"sizes_of_spin_moments_μB": {"Pu": 0.03}, "net_spin_moment_μB_per_formula_unit": 0.02}, "without_it_on_the_same_k_points": {"sizes_of_spin_moments_μB": {"Pu": 2.1}, "net_spin_moment_μB_per_formula_unit": 2.0}, "list_of_orders": [{"order": "parallel spins", "energy_meV_per_magnetic_atom": 0}, {"order": "spins opposed in half of the Pu–Pu pairs at 5.55 Å, half at 5.62 Å and all at 5.72 Å", "energy_meV_per_magnetic_atom": 1.0}, {"order": "spins opposed in none of the Pu–Pu pairs at 5.55 Å, half at 5.62 Å and all at 5.72 Å", "energy_meV_per_magnetic_atom": 1.0}, {"order": "spins opposed in all of the Pu–Pu pairs at 5.55 Å, half at 5.62 Å and all at 5.72 Å", "energy_meV_per_magnetic_atom": 1.0}]}, "ground_state": {"method": "r²SCAN+U", "program": "dft", "energy_above_hull_meV_per_atom": 33}, "notes_on_the_results": {"notes": ["A run with spin–orbit coupling can settle in several states, so it was started both afresh and from the saved density of a run without the coupling. A further start, from very small moments on Pu, ended 67 meV per Pu atom below the lower of those, which had a gap of 1.12 eV. So that further start gives the values with the coupling. In the state that is given, Pu's spin density nearly cancels within the atom, so its moment may exist only without the coupling. These starts can't rule out a still lower state. Each run that read the density was on the DFT code, and its time includes a repeat of the run that saved it.", "By their coarse meshes of k-points, the list's energies can be several meV off.", "This is the lowest state found from ten collinear starts. The list's distances and energies, per Pu, are from rougher runs with fewer k-points, on the structure relaxed from parallel spins. With the full k-points, and relaxed only where that promised a gain, the best other state (spins opposed in all of the pairs at 5.55 Å, half at 5.62 Å and all at 5.72 Å) lies 1.0 meV per Pu higher. The list leaves out further states, from +1.0 up.", "The electrons with a U may settle in several states, and this is the lowest that a search found in this cell."]}}